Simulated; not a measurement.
{"series": "Responses to fields and strains: ZrO2 with 2 X on cation sites, in a cell of 32 formula units, with the dopants in quasi-random arrangement 3, stress-free", "what_changes": "the element X", "about": "These values are gathered from the members' own records, and the series may have further members that aren't given here. A pair of members is compared in the methods that have both. The methods disagree on it if two put it in opposite orders, each by more than any stated margin, and it's otherwise too close to tell if one is within that margin. Signs are counted likewise. A percentage is null where the mean size is within the margin. Agreement between methods doesn't show that they're right.", "quantities": [{"quantity": "the polar phase's mean static permittivity", "methods_and_checks": ["DFT, for one domain at 0 K, from structures that the learned potential PET-MAD proposed. Each functional has its own relaxations. Against measurements, the static permittivity of stress-free cells in r²SCAN+rVV10 had errors of −31 to +145% (8 values) in HfO2 and its alloys and −11 to +27% (6 values) in ZrO2 and its alloys."], "members": [{"member": "Si", "r²SCAN+rVV10": 25.2, "r²SCAN": 27.0, "PBEsol": 26.4, "LDA": 24.6, "HSE06": 25.4}, {"member": "Ge", "r²SCAN+rVV10": 26.5, "r²SCAN": 27.8, "PBEsol": 27.4, "LDA": 25.5, "HSE06": 26.9}, {"member": "Ce", "r²SCAN+rVV10": 26.4, "r²SCAN": 27.2, "PBEsol": 27.8, "LDA": 26.0, "HSE06": 26.1}], "agreement": {"margin": 0.3, "all methods": {"on_each_member's_sign": {"agree": 3, "disagree": 0}, "on_each_pair's_order": {"agree": 1, "disagree": 1, "too_close_to_tell": 1}}, "r²SCAN against r²SCAN+rVV10": {"on_each_member's_sign": {"agree": 3, "disagree": 0}, "on_each_pair's_order": {"agree": 1, "disagree": 0, "too_close_to_tell": 2}, "mean_difference": 1.3, "mean_absolute_difference_as_percent_of_the_mean_size": 5.0, "mean_absolute_difference_in_changes_between_members_as_percent_of_their_mean_size": 76.9}, "PBEsol against r²SCAN+rVV10": {"on_each_member's_sign": {"agree": 3, "disagree": 0}, "on_each_pair's_order": {"agree": 2, "disagree": 0, "too_close_to_tell": 1}, "mean_difference": 1.17, "mean_absolute_difference_as_percent_of_the_mean_size": 4.5, "mean_absolute_difference_in_changes_between_members_as_percent_of_their_mean_size": 38.5}, "LDA against r²SCAN+rVV10": {"on_each_member's_sign": {"agree": 3, "disagree": 0}, "on_each_pair's_order": {"agree": 2, "disagree": 0, "too_close_to_tell": 1}, "mean_difference": -0.667, "mean_absolute_difference_as_percent_of_the_mean_size": 2.6, "mean_absolute_difference_in_changes_between_members_as_percent_of_their_mean_size": 46.2}, "HSE06 against r²SCAN+rVV10": {"on_each_member's_sign": {"agree": 3, "disagree": 0}, "on_each_pair's_order": {"agree": 2, "disagree": 0, "too_close_to_tell": 1}, "mean_difference": 0.1, "mean_absolute_difference_as_percent_of_the_mean_size": 1.2, "mean_absolute_difference_in_changes_between_members_as_percent_of_their_mean_size": 53.8}}}, {"quantity": "the polar phase's e33, in C/m²", "methods_and_checks": ["DFT, for one domain at 0 K, from structures that the learned potential PET-MAD proposed. Each functional has its own relaxations. Signs are for an axis along the polarisation, as counted from the fluorite structure. This quantity wasn't checked against measurements in HfO2 or ZrO2."], "members": [{"member": "Si", "r²SCAN+rVV10": -1.15, "r²SCAN": -0.94, "PBEsol": -1.08, "LDA": -1.41, "HSE06": -0.94}, {"member": "Ge", "r²SCAN+rVV10": -2.0, "r²SCAN": -1.88, "PBEsol": -1.83, "LDA": -2.02, "HSE06": -1.83}, {"member": "Ce", "r²SCAN+rVV10": -1.79, "r²SCAN": -1.57, "PBEsol": -1.67, "LDA": -1.92, "HSE06": -1.47}], "agreement": {"margin": 0.015, "all methods": {"on_each_member's_sign": {"agree": 3, "disagree": 0}, "on_each_pair's_order": {"agree": 3, "disagree": 0}}, "r²SCAN against r²SCAN+rVV10": {"on_each_member's_sign": {"agree": 3, "disagree": 0}, "on_each_pair's_order": {"agree": 3, "disagree": 0}, "mean_difference": 0.183, "mean_absolute_difference_as_percent_of_the_mean_size": 11.1, "mean_absolute_difference_in_changes_between_members_as_percent_of_their_mean_size": 11.8}, "PBEsol against r²SCAN+rVV10": {"on_each_member's_sign": {"agree": 3, "disagree": 0}, "on_each_pair's_order": {"agree": 3, "disagree": 0}, "mean_difference": 0.12, "mean_absolute_difference_as_percent_of_the_mean_size": 7.3, "mean_absolute_difference_in_changes_between_members_as_percent_of_their_mean_size": 11.8}, "LDA against r²SCAN+rVV10": {"on_each_member's_sign": {"agree": 3, "disagree": 0}, "on_each_pair's_order": {"agree": 3, "disagree": 0}, "mean_difference": -0.137, "mean_absolute_difference_as_percent_of_the_mean_size": 8.3, "mean_absolute_difference_in_changes_between_members_as_percent_of_their_mean_size": 28.2}, "HSE06 against r²SCAN+rVV10": {"on_each_member's_sign": {"agree": 3, "disagree": 0}, "on_each_pair's_order": {"agree": 3, "disagree": 0}, "mean_difference": 0.233, "mean_absolute_difference_as_percent_of_the_mean_size": 14.2, "mean_absolute_difference_in_changes_between_members_as_percent_of_their_mean_size": 17.6}}}, {"quantity": "the polar phase's d33 with its plane clamped, in pm/V", "methods_and_checks": ["DFT, for one domain at 0 K, from structures that the learned potential PET-MAD proposed. Each functional has its own relaxations. Signs are for an axis along the polarisation, as counted from the fluorite structure. This quantity wasn't checked against measurements in HfO2 or ZrO2."], "members": [{"member": "Si", "r²SCAN+rVV10": -3.23, "r²SCAN": -2.71, "PBEsol": -3.13, "LDA": -3.94, "HSE06": -2.63}, {"member": "Ge", "r²SCAN+rVV10": -5.32, "r²SCAN": -5.07, "PBEsol": -5.03, "LDA": -5.33, "HSE06": -4.89}, {"member": "Ce", "r²SCAN+rVV10": -4.87, "r²SCAN": -4.2, "PBEsol": -4.66, "LDA": -5.21, "HSE06": -3.75}], "agreement": {"margin": 0.05, "all methods": {"on_each_member's_sign": {"agree": 3, "disagree": 0}, "on_each_pair's_order": {"agree": 3, "disagree": 0}}, "r²SCAN against r²SCAN+rVV10": {"on_each_member's_sign": {"agree": 3, "disagree": 0}, "on_each_pair's_order": {"agree": 3, "disagree": 0}, "mean_difference": 0.48, "mean_absolute_difference_as_percent_of_the_mean_size": 10.7, "mean_absolute_difference_in_changes_between_members_as_percent_of_their_mean_size": 20.1}, "PBEsol against r²SCAN+rVV10": {"on_each_member's_sign": {"agree": 3, "disagree": 0}, "on_each_pair's_order": {"agree": 3, "disagree": 0}, "mean_difference": 0.2, "mean_absolute_difference_as_percent_of_the_mean_size": 4.5, "mean_absolute_difference_in_changes_between_members_as_percent_of_their_mean_size": 9.1}, "LDA against r²SCAN+rVV10": {"on_each_member's_sign": {"agree": 3, "disagree": 0}, "on_each_pair's_order": {"agree": 3, "disagree": 0}, "mean_difference": -0.353, "mean_absolute_difference_as_percent_of_the_mean_size": 7.9, "mean_absolute_difference_in_changes_between_members_as_percent_of_their_mean_size": 33.5}, "HSE06 against r²SCAN+rVV10": {"on_each_member's_sign": {"agree": 3, "disagree": 0}, "on_each_pair's_order": {"agree": 3, "disagree": 0}, "mean_difference": 0.717, "mean_absolute_difference_as_percent_of_the_mean_size": 16.0, "mean_absolute_difference_in_changes_between_members_as_percent_of_their_mean_size": 33.0}}}, {"quantity": "the tetragonal phase's mean static permittivity", "methods_and_checks": ["DFT, for one domain at 0 K, from structures that the learned potential PET-MAD proposed. Each functional has its own relaxations. Against measurements, the static permittivity of stress-free cells in r²SCAN+rVV10 had errors of −31 to +145% (8 values) in HfO2 and its alloys and −11 to +27% (6 values) in ZrO2 and its alloys."], "members": [{"member": "Si", "note": "In r²SCAN and HSE06 the tetragonal cell has distorted with the cell's own period, and only 73% of the Hf and Zr that could have eight bonds keep them. That can halve its permittivity. The other methods are in a less distorted form.", "r²SCAN+rVV10": 41.5, "r²SCAN": 48.2, "PBEsol": 45.1, "LDA": 34.2, "HSE06": 49.6}, {"member": "Ge", "r²SCAN+rVV10": 39.3, "r²SCAN": 44.5, "PBEsol": 41.3, "LDA": 33.5, "HSE06": 43.3}, {"member": "Ce", "r²SCAN+rVV10": 47.3, "r²SCAN": 55.5, "PBEsol": 49.5, "LDA": 38.8, "HSE06": 51.6}], "agreement": {"margin": 0.4, "all methods": {"on_each_member's_sign": {"agree": 3, "disagree": 0}, "on_each_pair's_order": {"agree": 3, "disagree": 0}}, "r²SCAN against r²SCAN+rVV10": {"on_each_member's_sign": {"agree": 3, "disagree": 0}, "on_each_pair's_order": {"agree": 3, "disagree": 0}, "mean_difference": 6.7, "mean_absolute_difference_as_percent_of_the_mean_size": 15.7, "mean_absolute_difference_in_changes_between_members_as_percent_of_their_mean_size": 37.5}, "PBEsol against r²SCAN+rVV10": {"on_each_member's_sign": {"agree": 3, "disagree": 0}, "on_each_pair's_order": {"agree": 3, "disagree": 0}, "mean_difference": 2.6, "mean_absolute_difference_as_percent_of_the_mean_size": 6.1, "mean_absolute_difference_in_changes_between_members_as_percent_of_their_mean_size": 20.0}, "LDA against r²SCAN+rVV10": {"on_each_member's_sign": {"agree": 3, "disagree": 0}, "on_each_pair's_order": {"agree": 3, "disagree": 0}, "mean_difference": -7.2, "mean_absolute_difference_as_percent_of_the_mean_size": 16.9, "mean_absolute_difference_in_changes_between_members_as_percent_of_their_mean_size": 33.8}, "HSE06 against r²SCAN+rVV10": {"on_each_member's_sign": {"agree": 3, "disagree": 0}, "on_each_pair's_order": {"agree": 3, "disagree": 0}, "mean_difference": 5.47, "mean_absolute_difference_as_percent_of_the_mean_size": 12.8, "mean_absolute_difference_in_changes_between_members_as_percent_of_their_mean_size": 51.3}}}, {"quantity": "the monoclinic phase's mean static permittivity", "methods_and_checks": ["DFT, for one domain at 0 K, from structures that the learned potential PET-MAD proposed. Each functional has its own relaxations. Against measurements, the static permittivity of stress-free cells in r²SCAN+rVV10 had errors of −31 to +145% (8 values) in HfO2 and its alloys and −11 to +27% (6 values) in ZrO2 and its alloys."], "members": [{"member": "Si", "r²SCAN+rVV10": 18.7, "r²SCAN": 19.1, "PBEsol": 19.5, "LDA": 18.4, "HSE06": 18.5}, {"member": "Ge", "r²SCAN+rVV10": 19.9, "r²SCAN": 20.5, "PBEsol": 20.8, "LDA": 19.7, "HSE06": 20.1}, {"member": "Ce", "r²SCAN+rVV10": 20.6, "r²SCAN": 20.9, "PBEsol": 21.5, "LDA": 20.3, "HSE06": 20.0}], "agreement": {"margin": 0.2, "all methods": {"on_each_member's_sign": {"agree": 3, "disagree": 0}, "on_each_pair's_order": {"agree": 2, "disagree": 0, "too_close_to_tell": 1}}, "r²SCAN against r²SCAN+rVV10": {"on_each_member's_sign": {"agree": 3, "disagree": 0}, "on_each_pair's_order": {"agree": 3, "disagree": 0}, "mean_difference": 0.433, "mean_absolute_difference_as_percent_of_the_mean_size": 2.2, "mean_absolute_difference_in_changes_between_members_as_percent_of_their_mean_size": 15.8}, "PBEsol against r²SCAN+rVV10": {"on_each_member's_sign": {"agree": 3, "disagree": 0}, "on_each_pair's_order": {"agree": 3, "disagree": 0}, "mean_difference": 0.867, "mean_absolute_difference_as_percent_of_the_mean_size": 4.4, "mean_absolute_difference_in_changes_between_members_as_percent_of_their_mean_size": 5.3}, "LDA against r²SCAN+rVV10": {"on_each_member's_sign": {"agree": 3, "disagree": 0}, "on_each_pair's_order": {"agree": 3, "disagree": 0}, "mean_difference": -0.267, "mean_absolute_difference_as_percent_of_the_mean_size": 1.4, "mean_absolute_difference_in_changes_between_members_as_percent_of_their_mean_size": 5.3}, "HSE06 against r²SCAN+rVV10": {"on_each_member's_sign": {"agree": 3, "disagree": 0}, "on_each_pair's_order": {"agree": 2, "disagree": 0, "too_close_to_tell": 1}, "mean_difference": -0.2, "mean_absolute_difference_as_percent_of_the_mean_size": 1.7, "mean_absolute_difference_in_changes_between_members_as_percent_of_their_mean_size": 42.1}}}]}